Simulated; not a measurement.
{"formula": "Bi3OsO7", "space_group": "P2_1", "property": "effective masses", "method": {"name": "r²SCAN without spin–orbit coupling or phonons, as the bare bands' conductivity masses, averaged over each edge's carriers at 300 K", "program": "The DFT code and BoltzTraP2 26.3.1", "known_error": "We have no test on magnets, whose masses depend strongly on the functional."}, "notes": ["A carrier's mass is the harmonic mean over directions.", "The distance to the next band is the least at one k-point, among the states within 0.1 eV of the edge.", "Spin–orbit coupling on its heavy atoms can change the masses markedly.", "The moments are held in their order, which a real crystal may have lost at 300 K. Another order, even of nearly the same energy, can halve or double a heavy mass.", "The remaining notes are on the crystal's structure and ground state.", "With spin–orbit coupling a gap in r²SCAN is usually too narrow, so it needn't be nearer the real one than the gap without.", "The magnetic orders were compared without spin–orbit coupling, which is strong on Os, and can change which is lowest.", "r²SCAN can choose the wrong magnetic order, or give one to a crystal that really has none."], "caution": "Some of these results are doubtful; see the notes after them.", "values": {"electron_mass_mₑ": 1.1, "electron_masses_by_direction_mₑ": {"at 13° from c": 0.87, "along b": 0.89, "at 13° from the normal to the bc plane": 2.1}, "electron_density_of_states_mass_mₑ": 1.3, "effective_density_of_conduction_states_at_300_K_per_cm3": 3.9e+19, "distance_to_the_next_conduction_band_of_its_spin_eV": 0.0, "hole_mass_mₑ": 0.69, "hole_masses_by_direction_mₑ": {"along b": 0.37, "along a": 0.6, "normal to the ab plane": 42}, "hole_density_of_states_mass_mₑ": 1.8, "effective_density_of_valence_states_at_300_K_per_cm3": 6.2e+19, "distance_to_the_next_valence_band_of_its_spin_eV": 0.0}, "structure": {"cell": {"a": 6.648, "b": 7.535, "c": 6.67, "beta": 107.87}, "sites": [["Bi", "2a", 0.0006, 0, 0.0201], ["Bi", "2a", 0.4644, 0.2436, 0.9533], ["Bi", "2a", 0.4797, 0.9945, 0.4927], ["Os", "2a", 0.0014, 0.7418, 0.5011], ["O", "2a", 0.0208, 0.7795, 0.7937], ["O", "2a", 0.0469, 0.9918, 0.4538], ["O", "2a", 0.0673, 0.2064, 0.8087], ["O", "2a", 0.3049, 0.7077, 0.5677], ["O", "2a", 0.315, 0.2759, 0.5841], ["O", "2a", 0.3599, 0.9789, 0.1298], ["O", "2a", 0.3628, 0.5359, 0.1473]], "relaxed_in": "r²SCAN", "starting_structure": "a calculated one from the Alexandria database"}, "ground_state": {"method": "r²SCAN", "program": "dft", "energy_above_hull_meV_per_atom": 16, "magnetic_order": "antiferromagnetic"}, "notes_on_the_results": {"notes": ["Two bands of one spin meet at the valence top, to within 5 meV.", "The gap of these bands, 0.59 eV, is well under HSE06's, 1.57, but HSE06 can overstate the gaps of such compounds, so either may be the nearer.", "The real crystal may be a metal, without these band edges.", "The magnetic cell is twice as large as the crystal's primitive cell. That folds the bands, so the next band can be the same one, brought from another wavevector.", "The remaining notes are on the crystal's structure and ground state.", "The crystal's relaxation began in space group C222_1 with 22 atoms in the primitive cell, and didn't keep that symmetry.", "The ground state's band edges weren't searched for again with spin–orbit coupling, so its gap with that may be too wide.", "Without a U, the gap in r²SCAN of a compound with moments on an open d shell can be several times too narrow."]}, "run_times": {"this_property": ["r²SCAN single point with band energies, 5 runs (44 atoms, 75 k-points, spin-polarised): from 2.9 min (bands at 32 k-points) to 10 min (bands at 320 k-points) on 16 vCPUs, summing to 33 min.", "BoltzTraP2, band interpolation and Boltzmann transport (44 atoms, 16 bands, 474 irreducible k-points): 4 s on 4 vCPUs (AMD EPYC).", "Together these used 8.9 vCPU-hours."]}}